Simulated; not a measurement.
{"formula": "C18H11N3O2", "space_group": "P1", "property": "electric field gradients and quadrupole couplings", "method": {"name": "r²SCAN+rVV10", "program": "dft", "known_error": "In our tests on 74 crystals, 83 quadrupole couplings of various elements lay typically 10% from the measured ones, and within 25% four times in five, though small ones can be far off."}, "notes": ["The gradients are for atoms at rest. Vzz is the tensor's principal value of largest size. A coupling is the size of eQVzz/h, for the isotope's tabulated quadrupole moment Q (Stone, IAEA, INDC(NDS)-0833, 2021). A site's number counts its element's sites in the structure's order.", "Our tests had no ²H, and no ¹⁴N in a molecule. Where water or a CH₃, NH₃ or NH₄ group turns, a measured coupling is an average, and can be far smaller."], "caution": "Some of these results are doubtful; see the notes after them.", "values": {"sites": {"C1": {"Vzz_1e21_V_per_m2": -2.94, "asymmetry": 0.74}, "C2": {"Vzz_1e21_V_per_m2": 3.22, "asymmetry": 0.26}, "C3": {"Vzz_1e21_V_per_m2": 2.79, "asymmetry": 0.27}, "C4": {"Vzz_1e21_V_per_m2": 2.42, "asymmetry": 0.46}, "C5": {"Vzz_1e21_V_per_m2": 2.85, "asymmetry": 0.69}, "C6": {"Vzz_1e21_V_per_m2": 3.13, "asymmetry": 0.2}, "C7": {"Vzz_1e21_V_per_m2": 2.82, "asymmetry": 0.14}, "C8": {"Vzz_1e21_V_per_m2": 2.69, "asymmetry": 0.13}, "C9": {"Vzz_1e21_V_per_m2": 3.55, "asymmetry": 0.13}, "C10": {"Vzz_1e21_V_per_m2": -3.18, "asymmetry": 0.03}, "C11": {"Vzz_1e21_V_per_m2": -2.99, "asymmetry": 0.7}, "C12": {"Vzz_1e21_V_per_m2": 1.53, "asymmetry": 0.91}, "C13": {"Vzz_1e21_V_per_m2": 3.31, "asymmetry": 0.23}, "C14": {"Vzz_1e21_V_per_m2": 2.72, "asymmetry": 0.29}, "C15": {"Vzz_1e21_V_per_m2": -2.19, "asymmetry": 0.01}, "C16": {"Vzz_1e21_V_per_m2": 2.52, "asymmetry": 0.66}, "C17": {"Vzz_1e21_V_per_m2": -3.27, "asymmetry": 0.03}, "C18": {"Vzz_1e21_V_per_m2": 2.43, "asymmetry": 0.44}, "C19": {"Vzz_1e21_V_per_m2": 2.78, "asymmetry": 0.72}, "C20": {"Vzz_1e21_V_per_m2": 3.48, "asymmetry": 0.14}, "C21": {"Vzz_1e21_V_per_m2": 2.95, "asymmetry": 0.35}, "C22": {"Vzz_1e21_V_per_m2": 2.79, "asymmetry": 0.23}, "C23": {"Vzz_1e21_V_per_m2": -3.28, "asymmetry": 0.02}, "C24": {"Vzz_1e21_V_per_m2": 3.2, "asymmetry": 0.17}, "C25": {"Vzz_1e21_V_per_m2": 3.06, "asymmetry": 0.26}, "C26": {"Vzz_1e21_V_per_m2": 1.52, "asymmetry": 0.91}, "C27": {"Vzz_1e21_V_per_m2": 2.77, "asymmetry": 0.1}, "C28": {"Vzz_1e21_V_per_m2": -2.19, "asymmetry": 0.21}, "C29": {"Vzz_1e21_V_per_m2": 2.72, "asymmetry": 0.14}, "C30": {"Vzz_1e21_V_per_m2": 3.11, "asymmetry": 0.24}, "C31": {"Vzz_1e21_V_per_m2": 2.72, "asymmetry": 0.29}, "C32": {"Vzz_1e21_V_per_m2": 3.09, "asymmetry": 0.3}, "C33": {"Vzz_1e21_V_per_m2": -3.24, "asymmetry": 0.04}, "C34": {"Vzz_1e21_V_per_m2": 2.88, "asymmetry": 0.4}, "C35": {"Vzz_1e21_V_per_m2": 3.41, "asymmetry": 0.25}, "C36": {"Vzz_1e21_V_per_m2": 2.65, "asymmetry": 0.59}, "H1": {"Vzz_1e21_V_per_m2": 2.85, "asymmetry": 0.06, "isotope": "2H", "quadrupole_coupling_size_MHz": 0.197, "highest_NQR_line_MHz": 0.151}, "H2": {"Vzz_1e21_V_per_m2": 2.86, "asymmetry": 0.08, "isotope": "2H", "quadrupole_coupling_size_MHz": 0.198, "highest_NQR_line_MHz": 0.152}, "H3": {"Vzz_1e21_V_per_m2": 2.85, "asymmetry": 0.04, "isotope": "2H", "quadrupole_coupling_size_MHz": 0.197, "highest_NQR_line_MHz": 0.15}, "H4": {"Vzz_1e21_V_per_m2": 2.8, "asymmetry": 0.09, "isotope": "2H", "quadrupole_coupling_size_MHz": 0.194, "highest_NQR_line_MHz": 0.15}, "H5": {"Vzz_1e21_V_per_m2": 2.54, "asymmetry": 0.05, "isotope": "2H", "quadrupole_coupling_size_MHz": 0.176, "highest_NQR_line_MHz": 0.134}, "H6": {"Vzz_1e21_V_per_m2": 2.8, "asymmetry": 0.07, "isotope": "2H", "quadrupole_coupling_size_MHz": 0.194, "highest_NQR_line_MHz": 0.148}, "H7": {"Vzz_1e21_V_per_m2": 2.87, "asymmetry": 0.04, "isotope": "2H", "quadrupole_coupling_size_MHz": 0.198, "highest_NQR_line_MHz": 0.151}, "H8": {"Vzz_1e21_V_per_m2": 2.83, "asymmetry": 0.07, "isotope": "2H", "quadrupole_coupling_size_MHz": 0.195, "highest_NQR_line_MHz": 0.15}, "H9": {"Vzz_1e21_V_per_m2": 2.83, "asymmetry": 0.04, "isotope": "2H", "quadrupole_coupling_size_MHz": 0.196, "highest_NQR_line_MHz": 0.149}, "H10": {"Vzz_1e21_V_per_m2": 2.81, "asymmetry": 0.05, "isotope": "2H", "quadrupole_coupling_size_MHz": 0.194, "highest_NQR_line_MHz": 0.148}, "H11": {"Vzz_1e21_V_per_m2": 2.73, "asymmetry": 0.07, "isotope": "2H", "quadrupole_coupling_size_MHz": 0.188, "highest_NQR_line_MHz": 0.145}, "H12": {"Vzz_1e21_V_per_m2": 2.86, "asymmetry": 0.09, "isotope": "2H", "quadrupole_coupling_size_MHz": 0.198, "highest_NQR_line_MHz": 0.153}, "H13": {"Vzz_1e21_V_per_m2": 2.8, "asymmetry": 0.09, "isotope": "2H", "quadrupole_coupling_size_MHz": 0.194, "highest_NQR_line_MHz": 0.15}, "H14": {"Vzz_1e21_V_per_m2": 2.74, "asymmetry": 0.07, "isotope": "2H", "quadrupole_coupling_size_MHz": 0.189, "highest_NQR_line_MHz": 0.145}, "H15": {"Vzz_1e21_V_per_m2": 2.84, "asymmetry": 0.07, "isotope": "2H", "quadrupole_coupling_size_MHz": 0.196, "highest_NQR_line_MHz": 0.151}, "H16": {"Vzz_1e21_V_per_m2": 2.82, "asymmetry": 0.07, "isotope": "2H", "quadrupole_coupling_size_MHz": 0.195, "highest_NQR_line_MHz": 0.15}, "H17": {"Vzz_1e21_V_per_m2": 2.84, "asymmetry": 0.07, "isotope": "2H", "quadrupole_coupling_size_MHz": 0.196, "highest_NQR_line_MHz": 0.151}, "H18": {"Vzz_1e21_V_per_m2": 2.56, "asymmetry": 0.05, "isotope": "2H", "quadrupole_coupling_size_MHz": 0.177, "highest_NQR_line_MHz": 0.135}, "H19": {"Vzz_1e21_V_per_m2": 2.89, "asymmetry": 0.04, "isotope": "2H", "quadrupole_coupling_size_MHz": 0.2, "highest_NQR_line_MHz": 0.152}, "H20": {"Vzz_1e21_V_per_m2": 2.89, "asymmetry": 0.04, "isotope": "2H", "quadrupole_coupling_size_MHz": 0.2, "highest_NQR_line_MHz": 0.152}, "H21": {"Vzz_1e21_V_per_m2": 2.82, "asymmetry": 0.07, "isotope": "2H", "quadrupole_coupling_size_MHz": 0.195, "highest_NQR_line_MHz": 0.15}, "H22": {"Vzz_1e21_V_per_m2": 2.85, "asymmetry": 0.04, "isotope": "2H", "quadrupole_coupling_size_MHz": 0.197, "highest_NQR_line_MHz": 0.15}, "O1": {"Vzz_1e21_V_per_m2": -21.7, "asymmetry": 0.74, "isotope": "17O", "quadrupole_coupling_size_MHz": 13.4, "highest_NQR_line_MHz": 3.71}, "O2": {"Vzz_1e21_V_per_m2": -21.5, "asymmetry": 0.75, "isotope": "17O", "quadrupole_coupling_size_MHz": 13.3, "highest_NQR_line_MHz": 3.67}, "O3": {"Vzz_1e21_V_per_m2": -22.2, "asymmetry": 0.68, "isotope": "17O", "quadrupole_coupling_size_MHz": 13.7, "highest_NQR_line_MHz": 3.83}, "O4": {"Vzz_1e21_V_per_m2": -22.1, "asymmetry": 0.67, "isotope": "17O", "quadrupole_coupling_size_MHz": 13.7, "highest_NQR_line_MHz": 3.82}, "N1": {"Vzz_1e21_V_per_m2": -8.14, "asymmetry": 0.07, "Vzz_axis": "towards a neighbouring C", "isotope": "14N", "quadrupole_coupling_size_MHz": 4.02, "highest_NQR_line_MHz": 3.09}, "N2": {"Vzz_1e21_V_per_m2": -8.27, "asymmetry": 0.08, "Vzz_axis": "towards a neighbouring C", "isotope": "14N", "quadrupole_coupling_size_MHz": 4.09, "highest_NQR_line_MHz": 3.15}, "N3": {"Vzz_1e21_V_per_m2": -2.39, "asymmetry": 0.22, "Vzz_axis": "at 61° to its shortest bond (to O)", "isotope": "14N", "quadrupole_coupling_size_MHz": 1.18, "highest_NQR_line_MHz": 0.953}, "N4": {"Vzz_1e21_V_per_m2": -2.46, "asymmetry": 0.18, "Vzz_axis": "at 61° to its shortest bond (to O)", "isotope": "14N", "quadrupole_coupling_size_MHz": 1.21, "highest_NQR_line_MHz": 0.967}, "N5": {"Vzz_1e21_V_per_m2": -8.13, "asymmetry": 0.07, "Vzz_axis": "towards a neighbouring C", "isotope": "14N", "quadrupole_coupling_size_MHz": 4.02, "highest_NQR_line_MHz": 3.09}, "N6": {"Vzz_1e21_V_per_m2": -8.14, "asymmetry": 0.1, "Vzz_axis": "towards a neighbouring C", "isotope": "14N", "quadrupole_coupling_size_MHz": 4.03, "highest_NQR_line_MHz": 3.12}}}, "structure": {"cell": {"a": 6.067, "b": 8.456, "c": 14.005, "alpha": 85.55, "beta": 83.75, "gamma": 75.73}, "sites": [["C", "1a", 0, 0, 0], ["C", "1a", 0.0015, 0.7629, 0.8147], ["C", "1a", 0.0182, 0.511, 0.6167], ["C", "1a", 0.0345, 0.3615, 0.2378], ["C", "1a", 0.0556, 0.5099, 0.2845], ["C", "1a", 0.0915, 0.5974, 0.5383], ["C", "1a", 0.1241, 0.946, 0.6521], ["C", "1a", 0.161, 0.3978, 0.6781], ["C", "1a", 0.1742, 0.3374, 0.0717], ["C", "1a", 0.2023, 0.0619, 0.2537], ["C", "1a", 0.2247, 0.7308, 0.7717], ["C", "1a", 0.2588, 0.2195, 0.2264], ["C", "1a", 0.2886, 0.8217, 0.6913], ["C", "1a", 0.3243, 0.5949, 0.5044], ["C", "1a", 0.3403, 0.2313, 0.1179], ["C", "1a", 0.375, 0.3091, 0.6503], ["C", "1a", 0.4353, 0.233, 0.2863], ["C", "1a", 0.4717, 0.3022, 0.5465], ["C", "1a", 0.5062, 0.4673, 0.5117], ["C", "1a", 0.5315, 0.2007, 0.7088], ["C", "1a", 0.5628, 0.1458, 0.0772], ["C", "1a", 0.6127, 0.601, 0.1797], ["C", "1a", 0.6489, 0.0142, 0.5075], ["C", "1a", 0.6519, 0.652, 0.2653], ["C", "1a", 0.6539, 0.2058, 0.9887], ["C", "1a", 0.6929, 0.157, 0.5485], ["C", "1a", 0.696, 0.0082, 0.1242], ["C", "1a", 0.7184, 0.114, 0.6572], ["C", "1a", 0.7835, 0.5145, 0.112], ["C", "1a", 0.8403, 0.8902, 0.777], ["C", "1a", 0.8708, 0.6345, 0.3001], ["C", "1a", 0.8716, 0.1354, 0.9509], ["C", "1a", 0.8928, 0.1949, 0.4927], ["C", "1a", 0.8977, 0.9838, 0.6947], ["C", "1a", 0.9126, 0.9329, 0.0851], ["C", "1a", 0.9848, 0.4131, 0.1353], ["H", "1a", 0.094, 0.3827, 0.7526], ["H", "1a", 0.1739, 0.0147, 0.5885], ["H", "1a", 0.1837, 0.3623, -0.0053], ["H", "1a", 0.2184, 0.5153, 0.3078], ["H", "1a", 0.3534, 0.2704, 0.5021], ["H", "1a", 0.3556, 0.7084, 0.4707], ["H", "1a", 0.463, 0.7928, 0.6589], ["H", "1a", 0.4423, 0.6462, 0.1564], ["H", "1a", 0.5014, 0.1881, 0.7864], ["H", "1a", 0.508, 0.7315, 0.3044], ["H", "1a", 0.5553, 0.3125, 0.9516], ["H", "1a", 0.6311, 0.9573, 0.1916], ["H", "1a", 0.677, 0.4826, 0.489], ["H", "1a", 0.6662, 0.9149, 0.81], ["H", "1a", 0.7507, 0.5321, 0.0367], ["H", "1a", 0.8373, 0.5434, 0.6406], ["H", "1a", 0.8878, 0.7336, 0.3413], ["H", "1a", 0.8972, 0.3139, 0.2771], ["H", "1a", 0.9446, 0.1835, 0.8844], ["H", "1a", 0.9562, 0.6883, 0.8764], ["H", "1a", 0.9616, 0.6907, 0.5051], ["H", "1a", 1.0143, 0.8267, 0.1214], ["O", "1a", 0.317, 0.0099, 0.8961], ["O", "1a", 0.3229, 0.5007, 0.8711], ["O", "1a", 0.3342, 0.7974, 0.9947], ["O", "1a", 0.5953, 0.5815, 0.7835], ["N", "1a", 0.0503, 0.2223, 0.4472], ["N", "1a", 0.1558, 0.9387, 0.2748], ["N", "1a", 0.2321, 0.9309, 0.9615], ["N", "1a", 0.3926, 0.5961, 0.8113], ["N", "1a", 0.5777, 0.2415, 0.3323], ["N", "1a", 0.6066, 0.9011, 0.4798]], "relaxed_in": "r²SCAN+rVV10", "starting_structure": "a measured one from the Crystallography Open Database"}, "ground_state": {"method": "r²SCAN+rVV10", "program": "dft", "energy_above_hull_meV_per_atom": 413, "magnetic_order": "none"}, "notes_on_the_results": {"notes": ["By Löwdin's projections, N1's p orbital along the axis of Vzz holds 1.49 electrons, and the two across it 1.10 each on average; N2's p orbital along the axis of Vzz holds 1.49 electrons, and the two across it 1.09 each on average; N6's p orbital along the axis of Vzz holds 1.49 electrons, and the two across it 1.10 each on average. These counts move charge from anions to cations, so they compare only between sites with like neighbours, and to about 0.03 electron. In our tests such counts followed large changes of a gradient, but not always those of about 10%.", "Where the asymmetry is near 1, Vzz's sign and axis say little.", "The remaining notes are on the crystal's structure and ground state.", "In our tests on crystals of molecules, so narrow a gap in r²SCAN+rVV10 was typically 25 to 40% narrower than HSE06's, which may itself be too narrow."]}, "run_times": {"this_property": ["r²SCAN+rVV10 single point with electric field gradients (68 atoms, 72 k-points): 80 s on 16 vCPUs (Intel Xeon).", "r²SCAN+rVV10 single point (68 atoms, 72 k-points): 2.2 min on 16 vCPUs (Intel Xeon).", "Together these used 57 vCPU-minutes."]}}